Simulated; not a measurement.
{"formula": "BeP2N4", "space_group": "R-3", "property": "phonon spectrum", "method": {"name": "harmonic phonons by finite displacements in r²SCAN", "program": "The DFT code for the forces and phonopy 4.13 for the interpolation, with our own scripts for the force constants and sums", "known_error": "In our tests of r²SCAN on insulators without moments, the highest optical frequency at Γ, without any longitudinal shift, was typically 1.3% from the measured one (91 crystals) and the entropy at 298 K 1.2% (62), with nine in ten within about 6 and 4%, but one soft polar mode was 30% too low."}, "notes": ["The force constants are from frozen waves at 4 distinct wavevectors, on a superlattice that is at least 15 Å across.", "The LO–TO splitting is from Born charges and ε∞ found by perturbation theory with r²SCAN.", "The optical frequencies at Γ are without the shift of the longitudinal modes.", "The sums over the modes are given whether or not the crystal survives to each temperature, and leave out anharmonicity and thermal expansion.", "An instability between the calculated wavevectors could be missed, as could a weak one to a uniform strain.", "The Debye temperature is that of a Debye spectrum with the same mean frequency, and can lie far from the usual one, which rests on the sound waves.", "The dispersion's lines are in the reciprocal axes of the conventional cell, and run from Γ up to the wave that doubles the primitive cell. A point with * is interpolated, which is least sure for the lowest branches, and can make a real mode imaginary. At ζ = 0 the longitudinal modes have their shift for that direction. Only the lowest and the highest modes are listed, and … stands for the rest.", "Wavevectors q are in the reciprocal axes of the conventional cell. After ≡ comes the shortest equivalent one.", "The remaining notes are on the crystal's structure and ground state.", "The gap in r²SCAN is typically 20 to 30% too narrow, by our tests."], "values": {"has_imaginary_modes": false, "highest_frequency_cm-1": 1244, "optical_frequencies_at_gamma_cm-1": [200, 200, 239, 251, 251, 252, 264, 276, 276, 288, 288, 290, 302, 303, 323, 329, 330, 330, 344, 344, 357, 357, 376, 388, 388, 396, 396, 414, 424, 424, 425, 425, 436, 468, 471, 473, 473, 490, 490, 491, 500, 500, 500, 502, 502, 515, 529, 545, 545, 545, 545, 581, 593, 593, 597, 620, 620, 639, 650, 653, 653, 654, 654, 682, 692, 692, 693, 693, 708, 708, 712, 722, 727, 741, 741, 765, 777, 777, 791, 791, 800, 802, 802, 814, 831, 831, 847, 855, 855, 862, 862, 862, 871, 909, 917, 917, 966, 966, 972, 979, 985, 985, 985, 995, 995, 1011, 1019, 1019, 1032, 1032, 1055, 1072, 1093, 1118, 1130, 1130, 1135, 1135, 1143, 1143, 1172, 1172, 1190], "highest_longitudinal_frequency_at_gamma_cm-1": 1244, "frequencies_at_zone_boundary_cm-1": {"q = (0, 1/2, 1) ≡ (1/2, 1/2, 0)": [111, 146, 173, 193, 234, 237, 247, 249, 256, 259, 272, 279, 285, 291, 308, 311, 319, 321, 329, 334, 349, 350, 354, 359, 363, 374, 381, 387, 388, 398, 411, 412, 431, 434, 434, 437, 447, 451, 456, 460, 465, 473, 485, 491, 492, 495, 503, 506, 522, 531, 533, 535, 542, 550, 563, 569, 570, 585, 611, 613, 644, 645, 650, 659, 671, 687, 688, 691, 702, 708, 710, 712, 723, 725, 728, 735, 738, 740, 759, 766, 775, 793, 801, 805, 809, 811, 815, 830, 831, 836, 848, 854, 859, 865, 885, 899, 911, 930, 953, 958, 967, 970, 976, 978, 980, 990, 997, 998, 1010, 1016, 1020, 1038, 1050, 1074, 1107, 1113, 1116, 1119, 1128, 1132, 1135, 1152, 1155, 1164, 1217, 1233], "q = (1/2, 0, 1/2)": [156, 157, 175, 178, 227, 231, 252, 257, 258, 265, 278, 279, 281, 291, 298, 300, 306, 311, 315, 326, 350, 350, 364, 373, 387, 388, 392, 403, 408, 410, 417, 418, 427, 433, 440, 441, 452, 453, 464, 467, 470, 476, 484, 487, 495, 497, 501, 507, 513, 519, 525, 526, 530, 536, 536, 553, 561, 562, 597, 603, 635, 640, 651, 651, 658, 664, 689, 691, 691, 706, 711, 718, 736, 739, 740, 744, 748, 755, 756, 771, 786, 788, 797, 802, 812, 820, 826, 837, 838, 848, 857, 860, 865, 869, 872, 892, 932, 934, 944, 946, 955, 969, 976, 976, 984, 987, 995, 996, 1021, 1022, 1023, 1027, 1058, 1064, 1098, 1100, 1114, 1120, 1129, 1134, 1149, 1153, 1176, 1189, 1200, 1202], "q = (0, 0, 3/2) ≡ (0, 1, 1/2)": [209, 209, 211, 211, 221, 224, 262, 262, 263, 265, 266, 266, 305, 312, 312, 314, 323, 323, 343, 355, 373, 373, 373, 383, 383, 384, 389, 389, 404, 404, 414, 414, 416, 432, 432, 448, 448, 448, 449, 452, 457, 457, 470, 470, 474, 474, 488, 488, 502, 502, 515, 515, 538, 541, 541, 542, 542, 547, 583, 593, 650, 651, 658, 658, 661, 661, 686, 686, 709, 709, 716, 720, 732, 738, 738, 749, 752, 752, 765, 788, 788, 796, 800, 800, 827, 827, 839, 840, 840, 849, 858, 858, 873, 877, 883, 883, 922, 922, 928, 934, 954, 954, 982, 982, 984, 984, 991, 1009, 1022, 1022, 1024, 1024, 1060, 1070, 1090, 1092, 1117, 1117, 1130, 1130, 1151, 1160, 1186, 1186, 1204, 1204]}, "dispersion_cm-1": {"(ζ, 0, 0)": {"ζ = 0": [0, 0, 0, 200, 200, 239, 251, 251, 252, 264, 276, 276, 288, 288, 290, 302, 303, 323, 329, 330, 330, "…", 1137, 1143, 1172, 1172, 1190, 1244], "ζ = 3/4*": [136, 147, 180, 199, 212, 222, 244, 249, 254, 267, 275, 280, 290, 295, 300, "…", 1148, 1157, 1163, 1217, 1231], "ζ = 3/2": [111, 146, 173, 193, 234, 237, 247, 249, 256, 259, 272, 279, 285, 291, 308, "…", 1152, 1155, 1164, 1217, 1233]}, "(ζ, ζ, 0)": {"ζ = 0": [0, 0, 0, 200, 200, 239, 251, 251, 252, 264, 276, 276, 288, 288, 290, 302, 303, 323, 329, 330, 330, "…", 1137, 1143, 1172, 1172, 1190, 1244], "ζ = 1/3*": [96, 108, 191, 195, 206, 237, 242, 251, 255, 260, 270, 272, 282, 287, 303, "…", 1148, 1161, 1167, 1210, 1237], "ζ = 1/2": [111, 146, 173, 193, 234, 237, 247, 249, 256, 259, 272, 279, 285, 291, 308, "…", 1152, 1155, 1164, 1217, 1233]}, "(0, 0, ζ)": {"ζ = 0": [0, 0, 0, 200, 200, 239, 251, 251, 252, 264, 276, 276, 288, 288, 290, 302, 303, 323, 329, 330, 330, 344, 344, "…", 1135, 1135, 1143, 1143, 1172, 1172, 1189, 1208], "ζ = 3/4*": [180, 180, 194, 202, 205, 205, 220, 220, 259, 259, 272, 279, 294, 304, 304, 306, 313, 319, 319, 334, 334, 345, "…", 1128, 1143, 1150, 1150, 1176, 1216, 1216], "ζ = 3/2": [209, 209, 211, 211, 221, 224, 262, 262, 263, 265, 266, 266, 305, 312, 312, 314, 323, 323, 343, 355, 373, "…", 1130, 1130, 1151, 1160, 1186, 1186, 1204, 1204]}}, "density_of_states": {"bin_width_cm-1": 100, "percent_of_modes": [0, 2, 9, 11, 14, 10, 8, 11, 10, 9, 6, 8, 1]}, "mean_frequency_cm-1": 658, "mean_frequency_by_element_cm-1": {"Be": 630, "P": 592, "N": 698}, "debye_temperature_of_the_mean_frequency_K": 1262, "widest_gap_cm-1": 12, "branch_groups": [{"branches": 112, "range_cm-1": [0, 1038], "kinetic_energy_percent": {"N": 54, "P": 30, "Be": 16}}, {"branches": 14, "range_cm-1": [1050, 1244], "kinetic_energy_percent": {"N": 81, "P": 16}}], "zero_point_energy_meV_per_atom": 122.3, "vibrational_free_energy_meV_per_atom": {"50 K": 122, "100 K": 122, "200 K": 120, "298 K": 114, "600 K": 71, "1000 K": -33}, "vibrational_entropy_J_per_K_mol_atoms": {"50 K": 0.1, "100 K": 0.7, "200 K": 3.8, "298 K": 7.7, "600 K": 19.2, "1000 K": 30.2}, "isochoric_heat_capacity_J_per_K_mol_atoms": {"50 K": 0.3, "100 K": 2.0, "200 K": 7.5, "298 K": 12.3, "600 K": 20.0, "1000 K": 22.9}, "isochoric_specific_heat_at_298_K_J_per_g_K": 0.679, "mean_on_site_force_constant_N_per_m": {"Be": 225, "P": 785, "N": 479}, "rms_displacement_along_one_axis_at_298_K_Å": {"Be": 0.066, "P": 0.047, "N": 0.059}, "rms_displacement_along_one_axis_at_0_K_Å": {"Be": 0.057, "P": 0.035, "N": 0.048}, "rms_displacement_by_axis_at_298_K_Å": {"Be": {"c": 0.063, "perpendicular to c": 0.068}, "P": {"c": 0.045, "perpendicular to c": 0.047}, "N": {"c": 0.055, "perpendicular to c": 0.06}}}, "structure": {"cell": {"a": 12.703, "c": 8.348}, "sites": [["Be", "18f", 0.018, 0.2116, 0.2498], ["P", "18f", 0.0133, 0.2094, 0.9172], ["P", "18f", 0.0184, 0.2127, 0.5828], ["N", "18f", 0.0009, 0.6631, 0.7507], ["N", "18f", 0.0803, 0.2042, 0.7515], ["N", "18f", 0.0893, 0.2114, 0.0748], ["N", "18f", 0.0943, 0.2125, 0.4253]], "relaxed_in": "r²SCAN", "starting_structure": "a calculated one from the Materials Project"}, "ground_state": {"method": "r²SCAN", "program": "dft", "energy_above_hull_meV_per_atom": 0, "magnetic_order": "none"}, "notes_on_the_results": {"notes": ["The zone's boundary is listed only where a wave doubles the cell. The softest mode there has 49% of its kinetic energy on N and 44% on P, and moves the atoms mostly perpendicular to c. N moves furthest."]}, "run_times": {"this_property": ["r²SCAN single point (42 atoms, 32 k-points): 18 s on 4 vCPUs (AMD EPYC).", "r²SCAN single point, 189 runs: from 9 s (42 atoms, 32 k-points) to 33 s (84 atoms, 16 k-points) on 16 vCPUs (AMD EPYC), summing to 59 min.", "r²SCAN DFPT permittivity and Born charges with their ground state (42 atoms, 3×3×3 k-mesh, further k-points of its own for the field's response): 20 s on 16 vCPUs (AMD EPYC).", "phonopy, phonon spectrum and thermal properties from given force constants (42 atoms): 11 s on 4 vCPUs (AMD EPYC).", "phonopy, phonon density of states from given force constants (42 atoms): 4 s on 4 vCPUs (AMD EPYC).", "phonopy, phonon dispersion from given force constants (42 atoms): 2 s on 4 vCPUs (AMD EPYC).", "Together these used 16 vCPU-hours."]}}